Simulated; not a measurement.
{"property": "capture of carriers at a defect's level", "host": "α-Al₂O₃", "formula": "Al2O3", "space_group": "R-3c", "defect": "Cl on a site of O next to F on a site of O", "symbol": "Cl_O–F_O", "level": "(-1/-2)", "series": ["Capture at the levels of Cl_O–F_O in α-Al₂O₃", "Capture at the (-1/-2) level of Cl_O in α-Al₂O₃, alone and with a neighbouring defect", "Capture at the (-1/-2) level of F_O in α-Al₂O₃, alone and with a neighbouring defect"], "method": "Every value is calculated by DFT, and not measured, in our plane-wave PAW DFT code. Each is under its method's name: the screened hybrid HSE06; DD-r²SCAN, which is r²SCAN with a share of 1/ε∞ = 0.322 of unscreened exact exchange; the middle-range hybrid HISS; or plain r²SCAN, whose gap is too narrow. The cell has 190 sites, on r²SCAN's lattice, with one mean-value k-point and smooth cutoffs centred on 510 eV (HSE06 and HISS) and 570 eV (DD-r²SCAN and r²SCAN). Each charge's start came from a search of many sites, shapes and spins in r²SCAN and HSE06, on an earlier build. HSE06 relaxed those starts. To find two states that a downhill path joins, one charge's structure is then given the other charge and relaxed. Each method relaxed both states at those spins, and followed each along the line through the minima, with closed shells kept unpolarised. Lower electronic states were searched for at both minima's structures, and not at the other points. The points take a looser SCF tolerance than the default, which moved a test's energy by under 0.2 meV. Where the carrier leaves its orbital on the defect, the difference of the two curves is extended as a straight line. Levels have Kumagai and Oba's correction (Phys. Rev. B 89, 195205), and count from that method's own band edges. The ions beyond the cell are added, as a second vibration that a point charge displaces, to the relaxation energies, Huang–Rhys factors, light, barriers and cross-sections. Cross-sections follow Alkauskas, Yan and Van de Walle (Phys. Rev. B 90, 075202), on each method's anharmonic curves. All take HSE06's electron–phonon coupling with the bands within 26 meV of the edge, uncorrected for the cell's charge, and a point charge's Sommerfeld factor at HSE06's harmonic mean mass. That analysis is by our own code. There is no spin–orbit coupling, dispersion term, vibrational entropy or narrowing of the gap by vibrations.", "lab_check": {"result": "This kind missed most of the marks that were set before it was compared with measurements. Only its levels passed. The figures are HSE06's, mostly for Si, Ge and GaN, and no gate oxide or silicon nitride was checked.", "levels": "Passed in HSE06 and DD-r²SCAN, and missed in the other two. 55 of 57 were found, and missed by 0.13 eV on average (10% of the gap), and by up to 0.67. DD-r²SCAN's missed by 0.13, HISS's by 0.18 and r²SCAN's by 0.28. Differences within a host missed by 0.14 eV, which is 90% of their mean size, though those over 0.2 eV had the right sign in 93% of pairs. The only three in oxides (Ga₂O₃ and ZnO) were all about 0.4 eV too shallow (34 to 71% of their depth). HSE06's gaps of GaN and AlN are 8% too narrow, and the other hybrids' 5 to 16% too wide. Oxides' gaps may be further off.", "relaxation_energies": "Missed. 20 were too large by 0.17 eV on average (53% of the measured mean), as an offset and not a factor, and the other hybrids' were larger still. In GaN about 0.07 eV of that comes from how the measured ones are defined. Changes within a host were good to 28%, and those over 0.1 eV had the right sign in 96% of pairs. Ten phonon energies were 37% too low, largely as they leave out the ions beyond the cell.", "light": "Missed. All 16 energies were too low, by 0.45 eV on average (17%; DD-r²SCAN's missed by 12% and HISS's by 11%) and by up to 1.3 in ZnO, though changes over 0.2 eV within a host all had the right sign. Ten widths in GaN were within 11% on average, but their order was unreliable.", "cross_sections": "Missed badly. 30 of 44 got a value. The 16 that release under three times their relaxation energy were off by a median factor of 10, and by up to 10⁵. The other 14 were off by a median factor of about 6,000, and by up to 10¹⁰ or more, nearly all too low, as were all 7 at attractive centres.", "barriers": "Missed. The cross-sections' own had a value for only 11, which missed by 0.02 eV on average, or as much as their size. Of the 16 classical barriers on the curves, 8 were under 0.1 eV, and the rest were 0.12 to 2.3 eV. So a high barrier or a small cross-section here doesn't show that the real capture is slow."}, "known_error": "A random sample, of 69 levels of 25 defects, was repeated in HSE06 in a cell about twice as large, at one k-point. In gaps over 2 eV the levels moved by 0.3% of the gap on average, the relaxation energies by 1.5% of their mean and the barriers by 5% of theirs. In narrower gaps those were 1.3%, 7% and 27%, the last mostly in a few cases. Cross-sections typically moved under twofold, but at worst by over 10⁵ (in Ge). By the later, fuller set of those repeats, about one in nine distances between the minima, and one in seven Huang–Rhys factors, moved by 10% or more. Searching 26 crossings in all coordinates changed their barriers by about 20% of their mean, and lowered 5 by over 0.1 eV. In a small cell, VASP's HSE06 repeated 172 sums of the two relaxation energies to 0.3% of their mean in the wider gaps, and to 0.5% in the narrower. In one more it ended in another electronic state, and was 55% higher. A barrier that rests on an extended curve is rough. Searching 61 defects again, with three times the random moves, found a lower state at 7 of their 183 stable charges (4%).", "definitions": "Q is the mass-weighted distance along the straight line from the higher charge's minimum (x = 0) to the lower's (x = 1). A charge's relaxation energy is its energy at the other's structure above its own minimum. Its phonon energy is from the cell's curvature along Q about that minimum, and its Huang–Rhys factor counts the phonons in its relaxation. A barrier on the curves is the least classical energy at which the two states meet, with the carrier at its band's edge. Tunnelling or a crossing off the line can make a real activation energy far lower, and a repulsive centre's field adds to it. Marcus's is (released − λ)²/4λ, for the mean relaxation energy λ, where the two are within twofold. A capture is inverted if it releases more than the final charge's relaxation energy. Light's energies are vertical ones, between the level and that band's edge. They're given where they lie in the gap and both charges keep the carrier on the defect, and don't show that it glows. A width is at half height, for a Gaussian. It takes one vibration along the line for all those in the cell, and so is narrower than they would give wherever soft and stiff ones both take part. A cross-section is for direct capture by many phonons alone, into one final structure, and is the coefficient over √(3kT/m), with the density-of-states mass. It leaves out capture through excited or hydrogen-like states, other vibrations, Auger capture and light, so a real one can be far larger. The carrier is taken to be in its band, though many oxides trap holes by themselves. A host's atom between the sites, with an empty site beside it, has sometimes just swung aside by about 1 Å, with its bonds whole. A small v is a vacancy.", "notes_with_values_in_HSE06_unless_they_name_another_method": ["Some of these results are doubtful; see the notes after them."], "band_gap_eV": {"HSE06": 8.11, "DD-r²SCAN": 10.15, "HISS": 9.45, "r²SCAN": 7.15}, "level_above_valence_band_eV": {"HSE06": 7.37, "DD-r²SCAN": 8.61, "HISS": 8.13, "r²SCAN": 6.71}, "distance_between_the_minima_u½Å": {"HSE06": 2.41, "DD-r²SCAN": 2.67, "HISS": 2.65, "r²SCAN": 2.26}, "longest_move_of_an_atom_Å": {"HSE06": 0.26, "DD-r²SCAN": 0.28, "HISS": 0.28, "r²SCAN": 0.24}, "part_of_each_relaxation_energy_from_ions_beyond_the_cell_eV": 0.39, "states": [{"charge": -1, "net_spin_μB": 1, "structure_in_HSE06": "One Cl lies on a 4-fold site of O, with 4 Al at 2.20 to 2.43 Å, 1 F at 2.37 Å and 7 O at 2.69 to 2.85 Å. One Al lies between the sites, with 1 F at 1.80 Å, 2 O at 1.87 to 1.94 Å and 1 Cl at 2.43 Å. One F lies between the sites, with 3 Al at 1.80 to 2.03 Å and 2 O at 2.06 to 2.17 Å. A 6-fold site of Al is empty, 1.70 Å from the Cl, 1.00 Å from the Al and 2.17 Å from the F. A 4-fold site of O is empty, 2.70 Å from the Cl, 1.10 Å from the Al and 1.46 Å from the F. The two empty sites are 1.86 Å apart. Only an atom's twelve nearest neighbours are counted, and others may be as near as the last.", "relaxation_energy_eV": {"HSE06": 1.42, "DD-r²SCAN": 1.51, "HISS": 1.52, "r²SCAN": 1.39}, "phonon_energy_meV": {"HSE06": 39, "DD-r²SCAN": 37, "HISS": 38, "r²SCAN": 41}, "Huang_Rhys_factor": {"HSE06": 30.0, "DD-r²SCAN": 33.0, "HISS": 33.0, "r²SCAN": 28.0}}, {"charge": -2, "net_spin_μB": 0, "structure_in_HSE06": "One Cl lies on a 4-fold site of O, with 4 Al at 2.19 to 2.49 Å, 1 F at 2.34 Å and 6 O at 2.69 to 2.83 Å. One Al lies 0.95 Å from a 4-fold site of O, with 1 F at 1.78 Å, 2 O at 1.94 to 2.07 Å, 2 Al at 2.31 to 2.44 Å and 1 Cl at 2.49 Å. One F lies between the sites, with 3 Al at 1.78 to 2.24 Å and 2 O at 2.09 to 2.17 Å. A 6-fold site of Al is empty, 1.71 Å from the Cl, 1.14 Å from the Al and 2.17 Å from the F.", "relaxation_energy_eV": {"HSE06": 1.37, "DD-r²SCAN": 1.46, "HISS": 1.47, "r²SCAN": 1.32}, "phonon_energy_meV": {"HSE06": 39, "DD-r²SCAN": 36, "HISS": 37, "r²SCAN": 41}, "Huang_Rhys_factor": {"HSE06": 29.0, "DD-r²SCAN": 33.0, "HISS": 33.0, "r²SCAN": 26.0}}], "electron_capture": {"reaction": "Cl_O–F_O(-1) + e⁻ → Cl_O–F_O(-2)", "centre": "repulsive", "energy_released_eV": {"HSE06": 0.74, "DD-r²SCAN": 1.54, "HISS": 1.32, "r²SCAN": 0.44}, "barrier_on_the_curves_eV": {"HSE06": 0.08, "DD-r²SCAN": 0.0, "HISS": 0.0}, "Marcus's_barrier_eV": {"HSE06": 0.08, "DD-r²SCAN": 0.0, "HISS": 0.0, "r²SCAN": 0.16}, "emitted_light_eV": {"DD-r²SCAN": 0.08}, "absorbed_light_that_frees_the_carrier_eV": {"HSE06": 2.16, "DD-r²SCAN": 3.05, "HISS": 2.84, "r²SCAN": 1.83}, "doubts_on_the_cross_section": "With the coupling at Cl_O–F_O(-1) instead, HSE06 gives 9e-19 cm².", "direct_multiphonon_cross_section_at_300_K_cm²": {"HSE06": 3.9e-21, "DD-r²SCAN": 6e-20, "HISS": 5.2e-20, "r²SCAN": 1.8e-22}, "its_range_among_the_hybrids_in_decades": 1.2, "in_HSE06": {"coupling_eV_per_u½Å": 0.0009, "coupling_taken_at": "Cl_O–F_O(-2)", "Sommerfeld_factor_at_300_K": 0.011, "coefficient_at_300_K_cm³_per_s": 7.4e-14, "cross_section_cm²": {"150 K": 6.7e-22, "450 K": 9.7e-21}, "its_activation_energy_near_300_K_eV": 0.06}}, "hole_capture": {"reaction": "Cl_O–F_O(-2) + h⁺ → Cl_O–F_O(-1)", "centre": "attractive", "energy_released_eV": {"HSE06": 7.37, "DD-r²SCAN": 8.61, "HISS": 8.13, "r²SCAN": 6.71}, "barrier_on_the_curves_eV": {"HSE06": "over 2.5", "DD-r²SCAN": "over 2.5", "HISS": "over 2.5", "r²SCAN": "over 2.5"}, "Marcus's_barrier_eV": {"HSE06": "over 2.5", "DD-r²SCAN": "over 2.5", "HISS": "over 2.5", "r²SCAN": "over 2.5"}, "emitted_light_eV": {"HSE06": 5.95, "DD-r²SCAN": 7.1, "HISS": 6.61, "r²SCAN": 5.32}, "its_width_at_0_K_eV": {"HSE06": 0.67, "DD-r²SCAN": 0.67, "HISS": 0.67, "r²SCAN": 0.68}, "absorbed_light_that_frees_the_carrier_eV": {"DD-r²SCAN": 10.07}, "doubts_on_the_cross_section": "In HSE06 the capture releases over three times its relaxation energy, where one vibration gives far too little, and other routes usually take over. An attractive centre often captures much faster through its hydrogen-like states.", "direct_multiphonon_cross_section_at_300_K_cm²": {"HSE06": "under 1e-24", "DD-r²SCAN": "under 1e-24", "HISS": "under 1e-24", "r²SCAN": "under 1e-24"}, "in_HSE06": {"coupling_eV_per_u½Å": 0.0055, "coupling_taken_at": "Cl_O–F_O(-1)", "Sommerfeld_factor_at_300_K": 31.0}}, "agreement_between_methods": {"the_level_lies": {"in the gap's upper half": "HSE06, DD-r²SCAN, HISS and r²SCAN"}, "the_lower_barrier_on_the_curves_is": {"the electron's": "HSE06, DD-r²SCAN, HISS and r²SCAN"}, "the_electron's_capture_is": {"not inverted": "HSE06, HISS and r²SCAN", "inverted": "DD-r²SCAN"}, "the_hole's_capture_is": {"inverted": "HSE06, DD-r²SCAN, HISS and r²SCAN"}, "range_of_λ_among_the_hybrids_as_percent_of_its_mean": 7}, "atoms_in_HSE06": {"orbital_that_takes_the_carrier": "By Löwdin's projections at x = 0.5 and one k-point, which can make like atoms differ, it has 29% on Al1 (mostly p), 24% on Al5 (mostly s), 13% on Al4 (mostly p) and 6% on O7 (mostly p), and 1% on the half of the atoms that is furthest from the defect.", "bonds_and_near_distances_that_change_most_Å_from_-1_to_-2": ["Al3–F1 2.026 → 2.241", "O5–Al5 2.226 → 2.400", "Al5–O6 2.018 → 2.189", "O2–Al1 1.942 → 2.072", "Al1–Al5 2.44 → 2.31", "Al2–F1 1.906 → 1.778", "Al2–O3 2.005 → 2.133"], "columns": "atom | place at x = 0, in Å from the defect's middle | move to x = 1, in Å | moments at x = 0 and 1, in μB", "nearest_atoms": ["Cl1 | 1.61 0.50 0.10 | 0.01 0.00 0.00 | 0.03 0.00", "Al1 | -0.75 0.05 0.46 | -0.04 -0.12 -0.12 | 0.24 0.00", "F1 | -0.22 -0.19 -1.25 | 0.04 0.25 -0.09 | 0.04 0.00", "O1 | -1.48 0.57 2.10 | 0.03 -0.04 -0.04 | 0.01 0.00", "O2 | -1.00 1.89 -0.09 | -0.03 0.05 -0.01 | 0.01 0.00", "Al2 | 0.02 0.49 -3.01 | -0.04 0.06 -0.02 | 0.00 0.00", "Al3 | 0.07 -2.19 -1.41 | -0.04 0.01 0.08 | 0.02 0.00", "Al4 | 0.07 -2.13 1.33 | 0.09 0.01 -0.05 | 0.13 0.00", "O3 | 1.21 -1.03 -2.46 | -0.01 -0.05 0.06 | 0.00 0.00", "Al5 | -2.56 -0.83 -0.92 | -0.10 0.05 0.09 | 0.21 0.00", "O4 | 0.84 1.91 2.26 | 0.02 0.00 0.00 | 0.00 0.00", "O5 | -1.83 0.59 -2.47 | -0.03 0.08 -0.10 | 0.01 0.00", "Al6 | 2.42 2.04 1.43 | 0.01 -0.01 -0.01 | 0.00 0.00", "Al7 | 2.58 -1.05 -1.14 | -0.01 -0.04 0.03 | 0.01 0.00", "O6 | -1.62 -2.04 -2.24 | 0.02 -0.01 -0.03 | 0.01 0.00", "O7 | -3.25 0.78 -0.13 | -0.11 0.10 -0.02 | 0.08 0.00"]}, "curves_in_HSE06": {"columns": "x | Q in u½Å | the cell's energy in eV above its own minimum, of Cl_O–F_O(-1) | of Cl_O–F_O(-2). Brackets mark a point that the curve leaves out, as one charge's electrons are changing their state there or before it, and a dash one that wasn't obtained.", "points": ["-1.53 | -3.69 | 2.475 | –", "-1.13 | -2.72 | 1.404 | –", "-0.75 | -1.80 | 0.607 | (2.500)", "-0.37 | -0.88 | 0.144 | 1.720", "0.00 | 0.00 | 0.000 | 0.970", "0.25 | 0.60 | 0.065 | 0.558", "0.50 | 1.20 | 0.259 | 0.253", "0.75 | 1.81 | 0.580 | 0.064", "1.00 | 2.41 | 1.027 | 0.000", "1.37 | 3.30 | 1.921 | 0.148", "1.74 | 4.20 | 3.111 | 0.610", "2.12 | 5.10 | 4.602 | 1.408", "2.51 | 6.04 | 6.467 | 2.607"]}, "host_crystal": {"primitive_cell_Å": ["-4.7596 0.0000 0.0000", "2.3798 -4.1219 0.0000", "-2.3798 1.3740 4.3321"], "supercell_matrix": [[-2, -3, -1], [0, 2, -1], [3, 0, -1]], "nearest_image_Å": 12.7, "means_over_directions_in_r²SCAN": {"optical_permittivity": 3.1, "static_permittivity": 10.1, "mean_longitudinal_optical_phonon_meV": 108}, "masses_of_one_band_and_valley_in_HSE06": {"electron": {"density_of_states": 0.38, "harmonic_mean": 0.38}, "hole": {"density_of_states": 2.1, "harmonic_mean": 0.9}}}, "notes_on_the_results": {"notes_with_values_in_HSE06_unless_they_name_another_method": ["In Cl_O–F_O(-1), F has left its site.", "Cl_O–F_O(-1) is never the lowest charge (a negative U), by at least 0.19 eV: 0 and -2 are equal at 7.57 eV from the valence band's edge.", "In Cl_O–F_O(-2), F has left its site."]}, "run_times": ["HSE06 relaxation and search for lower electronic states in our DFT code, 3 runs (190 atoms): 21 to 26 s each on one H100.", "HSE06 in our DFT code: both charges' relaxations, the points of both curves, and the searches for lower electronic states (190 atoms): 140 s on one H100.", "HSE06 relaxation of the perfect supercell, and band edges in the primitive cell, in our DFT code (190 atoms): 22 s on one H200.", "HSE06 electron–phonon couplings with the band edges in our DFT code (190 atoms): 109 s on one H100.", "DD-r²SCAN in our DFT code: both charges' relaxations, the points of both curves, and the searches for lower electronic states (190 atoms): 247 s on one H100.", "DD-r²SCAN relaxation of the perfect supercell, and band edges in the primitive cell, in our DFT code (190 atoms): 15 s on one H100.", "HISS in our DFT code: both charges' relaxations, the points of both curves, and the searches for lower electronic states (190 atoms): 218 s on one H100.", "HISS relaxation of the perfect supercell, and band edges in the primitive cell, in our DFT code (190 atoms): 28 s on one H200.", "r²SCAN in our DFT code: both charges' relaxations, the points of both curves, and the searches for lower electronic states (190 atoms): 620 s on 32 vCPUs (Intel Xeon 6975P-C).", "r²SCAN relaxation of the perfect supercell, and band edges in the primitive cell, in our DFT code (190 atoms): 20 s on 32 vCPUs (Intel Xeon)."]}